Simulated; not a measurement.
{"material": "I4/mmm Mn₃Ga(001) on P2₁/m HfTe₃(001)", "family": "joints between two conductors", "design": {"substrate": "HfTe3", "film": "Mn3Ga", "fit": 1}, "method": "One abrupt interface between two stoichiometric slabs in vacuum, at 0 K, with the film strained to the substrate. Indices are on the axes of each space group's standard setting. Each crystal was relaxed beforehand in r²SCAN+rVV10 in VASP. The learned potential PET-MAD ranked its faces and endings, and with D3 chose the arrangement, and but for magnetic metals and some other magnets set the film's thinning and inner displacements and each slab's far face, which DFT holds as they are. r²SCAN+rVV10 in our DFT code (PAW, 480 eV, dipole correction) relaxed up to 6 Å on each side of the interface, and the same atoms of each slab alone, for up to three pairs of endings. The values are those of the pair with the highest work of separation less the cost of its two cuts, which is the potential's less what the bare slabs gain in DFT.", "check_against_measurements": {"summary": "The works were compared with published values for 30 pairs. The 6 pairs of solid elements, whose values rest on estimated surface energies, were 0.27 J/m² off (root mean square), but the 24 of a metal on a carbide, nitride or boride, mostly measured as liquid drops and then raised by 28% (the median by which the solid metals' calculated surface energies exceed their liquids' measured surface tensions), were 1.3 J/m² too high on average, and their differences hardly beat predicting none (1.15 against 1.26 J/m²). The work functions of 41 faces, nearly all of elements, were 0.31 eV off, and 0.11 eV too low on average. Works between other compounds, and the distance, are unchecked. About a fifth of the library was added after this comparison: most of its magnets, ordered alloys and semimetals, every crystal of over 24 atoms, and those with Pr, Nd or a noble gas.", "properties": {"work of separation": {"bar": "missed, with an error in a change of 1.18 J/m², against a bar of 0.45 and 1.44 for predicting no change", "least_change_taken_as_resolved": "1.45 J/m²"}, "contact potential": {"bar": "missed, with an error in a change of 0.41 eV, against a bar of 0.30 and 0.82 for predicting no change", "least_change_taken_as_resolved": "0.45 eV"}}}, "warnings": ["r²SCAN often makes a magnetic metal's moments too large, as it may Mn₃Ga's.", "Nothing tests how far the two crystals would react in time, or whether this interface could be grown. Other faces, endings or oxygen contents can give very different values."], "caution": "Some of these results are doubtful; see the notes after them.", "substrate": {"formula": "HfTe3", "space_group": "P2_1/m", "lattice_lengths_A": [5.902, 3.93, 10.174], "face": "(001)", "cells_in_the_ending": 1, "outer_planes_before_relaxing": "Te₂, Hf at 1.7 Å, Te at 2.8 Å", "on_the_relaxed_bare_face": "each element's outermost atom lies at a depth of 0.0 Å for Te and 1.7 Å for Hf", "bare_work_function_eV": 4.92}, "film": {"formula": "Mn3Ga", "space_group": "I4/mmm", "lattice_lengths_A": [3.802, 3.802, 7.279], "face": "(001)", "cells_in_the_ending": 1, "outer_planes_before_relaxing": "Mn₂, MnGa at 1.8 Å", "on_the_relaxed_bare_face": "each element's outermost atom lies at a depth of 0.0 Å for Mn and 1.9 Å for Ga", "note": "The lattice lengths are the unstrained crystal's, and the bare levels the strained film's.", "bare_work_function_eV": 4.19}, "fit": "3 cells of Mn₃Ga(001) on 2 of HfTe₃(001), with [100] along [010], in 46.4 Å² and 80 atoms; the film is strained by +3.5% and +3.4% in the plane and −3.8% along its normal", "values": {"work_of_separation_J_per_m2": 1.72, "shortest_distance_across_A": 2.65, "contact_potential_eV": -0.74}, "standard_errors": {}, "definitions": {"work_of_separation_J_per_m2": "The energy to part the interface into two relaxed slabs, with the film still strained.", "shortest_distance_across_A": "The shortest distance between an atom of the substrate and one of the film.", "contact_potential_eV": "The film's work function less the substrate's, on the bare faces that join."}, "search": ["the learned potential PET-MAD, with D3's dispersion, relaxed 32 placings of 2 pairs of endings, and has a work of separation of 2.85 J/m² for this one", "HfTe₃ ends, before relaxing and in one cell of its face, in Te₂, Hf at 1.7 Å, Te at 2.8 Å", "Mn₃Ga ends, before relaxing and in one cell of its face, in Mn₂, MnGa at 1.8 Å", "the potential has no spin, and was given V in place of Mn", "in the search, magnetic Mn₃Ga kept its bulk's structure throughout"], "other_endings": ["in the same DFT with Mn₃Ga ending in MnGa, Mn₂ at 1.8 Å, which ranks 0.71 J/m² behind: contact potential −0.63 eV and work of separation 1.02 J/m², with a bare work function of 4.29 eV for Mn₃Ga and Mn–Te nearest across (its joined cell's furthest atom, of Mn, moved 0.28 Å)"], "bonding": "shortest distance across 2.65 Å (Mn–Te, the film's atom first); contacts within 1.17 times their covalent radii and 0.7 Å of both atoms' shortest: Mn–Te 30.2 per nm² at 2.65–3.23 Å", "magnetism": ["bulk Mn₃Ga is ferrimagnetic, with 3.7 µB on Mn (opposed) and 2.9 µB on Mn and 2.0 µB for each formula unit, which came lowest from 10 collinear starts in VASP's r²SCAN before it was relaxed, by 82 meV for each magnetic atom; longer and non-collinear orders weren't tried, and the real crystal's may differ", "in our DFT code's spheres, which differ from VASP's, its magnetic atoms nearest the interface have 3.4 to 3.8 µB on Mn, against 4.0 µB on Mn at the bare face; inside the slab they have 3.1 to 3.7 µB on Mn", "with spins started as in the bulk, the joined cell has 29.8 µB, and its parts 31.3"], "moments_of_the_structures_atoms_bohr_magnetons": [-0.0, -0.0, 0.0, 0.0, -0.0, 0.0, 0.0, -0.0, -0.0, 0.0, 0.01, -0.01, -0.0, 0.09, -0.04, -0.01, -0.0, -0.0, -0.0, -0.0, -0.0, -0.0, -0.0, -0.0, 0.0, -0.0, 0.0, -0.0, -0.01, 0.09, -0.04, -0.03, -4.05, 0.05, 2.82, 2.86, -3.66, -0.09, 3.09, 3.11, -3.69, -0.1, 3.17, 3.17, -3.7, -0.1, 3.42, 3.78, -4.05, 0.05, 2.82, 2.85, -3.66, -0.1, 3.1, 3.1, -3.69, -0.1, 3.1, 3.16, -3.68, -0.09, 3.57, 3.48, -4.05, 0.05, 2.81, 2.85, -3.66, -0.09, 3.1, 3.09, -3.69, -0.1, 3.13, 3.11, -3.69, -0.09, 3.49, 3.71], "structure": {"cell_A": [[3.93, 0.0, 0.0], [0.0, 11.803, 0.0], [0.0, 0.0, 44.8]], "symbols": "Te Te Hf Te Te Hf Te Te Te Te Hf Te Te Hf Te Te Te Te Hf Te Te Hf Te Te Te Te Hf Te Te Hf Te Te Mn Ga Mn Mn Mn Ga Mn Mn Mn Ga Mn Mn Mn Ga Mn Mn Mn Ga Mn Mn Mn Ga Mn Mn Mn Ga Mn Mn Mn Ga Mn Mn Mn Ga Mn Mn Mn Ga Mn Mn Mn Ga Mn Mn Mn Ga Mn Mn", "substrate_atoms": 32, "positions_from_the_learned_potential_A": [[0.99, 0.89, 6.76], [0.98, 3.73, 6.79], [2.95, 2.3, 8.44], [2.95, 5.26, 9.6], [0.98, 2.3, 10.63], [0.98, 5.26, 11.78], [2.95, 3.84, 13.43], [2.95, 0.75, 13.48], [0.98, 2.32, 16.82], [0.98, 5.14, 16.87], [2.95, 3.72, 18.52], [2.95, 0.77, 19.56], [0.98, 3.64, 20.77], [0.99, 0.68, 21.62], [2.96, 5.01, 23.88], [2.95, 1.83, 23.42], [0.99, 6.8, 6.76], [0.98, 9.63, 6.79], [2.95, 8.21, 8.44], [2.95, 11.16, 9.6], [0.98, 8.2, 10.63], [0.98, 11.16, 11.78], [2.95, 9.74, 13.43], [2.95, 6.65, 13.48], [0.98, 8.23, 16.82], [0.98, 11.04, 16.87], [2.95, 9.62, 18.52], [2.95, 6.6, 19.81], [0.98, 9.62, 20.68], [0.99, 6.45, 21.97], [1.0, 10.87, 23.98], [2.95, 8.19, 23.34], [1.0, 10.91, 38.04], [2.97, 8.94, 38.04], [1.0, 8.94, 36.29], [2.97, 10.91, 36.29], [2.97, 8.94, 34.53], [1.0, 10.91, 34.53], [2.97, 10.91, 32.78], [1.0, 8.94, 32.78], [1.0, 10.91, 31.03], [2.97, 8.94, 31.03], [1.0, 8.94, 29.28], [2.97, 10.91, 29.28], [2.97, 8.94, 27.53], [1.0, 10.91, 27.53], [2.97, 10.91, 25.78], [1.0, 8.94, 25.78], [1.0, 6.97, 38.04], [2.97, 5.01, 38.04], [1.0, 5.01, 36.29], [2.97, 6.97, 36.29], [2.97, 5.01, 34.53], [1.0, 6.97, 34.53], [2.97, 6.97, 32.78], [1.0, 5.01, 32.78], [1.0, 6.97, 31.03], [2.97, 5.01, 31.03], [1.0, 5.01, 29.28], [2.97, 6.97, 29.28], [2.97, 5.01, 27.53], [1.0, 6.97, 27.53], [2.97, 6.97, 25.78], [1.0, 5.01, 25.78], [1.0, 3.04, 38.04], [2.97, 1.07, 38.04], [1.0, 1.07, 36.29], [2.97, 3.04, 36.29], [2.97, 1.07, 34.53], [1.0, 3.04, 34.53], [2.97, 3.04, 32.78], [1.0, 1.07, 32.78], [1.0, 3.04, 31.03], [2.97, 1.07, 31.03], [1.0, 1.07, 29.28], [2.97, 3.04, 29.28], [2.97, 1.07, 27.53], [1.0, 3.04, 27.53], [2.97, 3.04, 25.78], [1.0, 1.07, 25.78]], "relaxed_positions_A": [[0.99, 0.89, 6.76], [0.98, 3.73, 6.79], [2.95, 2.3, 8.44], [2.95, 5.26, 9.6], [0.98, 2.3, 10.63], [0.98, 5.26, 11.78], [2.95, 3.84, 13.43], [2.95, 0.75, 13.48], [0.98, 2.32, 16.82], [0.98, 5.14, 16.87], [2.95, 3.72, 18.52], [2.95, 0.76, 19.58], [0.98, 3.66, 20.72], [0.98, 0.68, 21.67], [2.96, 4.99, 23.83], [2.95, 1.88, 23.35], [0.99, 6.8, 6.76], [0.98, 9.63, 6.79], [2.95, 8.21, 8.44], [2.95, 11.16, 9.6], [0.98, 8.2, 10.63], [0.98, 11.16, 11.78], [2.95, 9.74, 13.43], [2.95, 6.65, 13.48], [0.98, 8.23, 16.82], [0.98, 11.04, 16.87], [2.95, 9.62, 18.52], [2.95, 6.61, 19.77], [0.98, 9.62, 20.69], [0.98, 6.48, 21.94], [0.99, 10.9, 24.13], [2.95, 8.17, 23.35], [1.0, 10.89, 38.12], [2.96, 8.92, 38.12], [1.0, 8.92, 36.37], [2.96, 10.89, 36.37], [2.96, 8.92, 34.62], [1.0, 10.89, 34.62], [2.96, 10.89, 32.86], [1.0, 8.92, 32.86], [1.0, 10.89, 31.11], [2.96, 8.92, 31.11], [0.99, 8.91, 29.37], [2.96, 10.89, 29.37], [2.96, 8.89, 27.59], [0.99, 10.88, 27.66], [2.96, 10.92, 25.96], [0.99, 8.83, 25.8], [1.0, 6.96, 38.12], [2.96, 4.99, 38.12], [1.0, 4.99, 36.37], [2.96, 6.96, 36.37], [2.96, 4.99, 34.62], [1.0, 6.96, 34.62], [2.96, 6.96, 32.86], [1.0, 4.99, 32.86], [1.0, 6.96, 31.11], [2.96, 4.99, 31.11], [0.99, 4.98, 29.37], [2.96, 6.95, 29.36], [2.96, 4.99, 27.59], [0.99, 6.92, 27.6], [2.96, 6.93, 25.79], [0.99, 4.98, 25.78], [1.0, 3.02, 38.12], [2.96, 1.05, 38.12], [1.0, 1.05, 36.37], [2.96, 3.02, 36.37], [2.96, 1.05, 34.62], [1.0, 3.02, 34.62], [2.96, 3.02, 32.86], [1.0, 1.05, 32.86], [1.0, 3.02, 31.11], [2.96, 1.05, 31.11], [1.0, 1.07, 29.36], [2.96, 3.03, 29.36], [2.96, 1.09, 27.6], [0.99, 3.05, 27.62], [2.96, 3.05, 25.82], [1.0, 1.16, 25.8]], "largest_force_eV_per_A": 0.067}, "notes_on_the_results": {"warnings": ["The joined cell has rearranged, moving an atom of Te in HfTe₃ by 2.1 Å, and another search could end elsewhere."]}, "run_times": ["structure search with the learned potential PET-MAD and D3 (80 atoms): 128 s on 16 vCPUs (AMD EPYC).", "r²SCAN+rVV10 relaxation of a slab in our DFT code, 5 runs (32 to 80 atoms): 75 to 1,533 s each on 16 vCPUs (AMD EPYC, Intel Xeon).", "r²SCAN+rVV10 single point of a slab in our DFT code, 2 runs (80 atoms): 371 to 749 s each on 60 vCPUs (Intel Xeon).", "r²SCAN+rVV10 single point of a slab in our DFT code, 3 runs (32 to 48 atoms): 44 to 92 s each on 16 vCPUs (AMD EPYC)."]}